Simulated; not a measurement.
{"formula": "Pd2AuF6", "space_group": "C2/m", "property": "altermagnetism and spin splitting", "method": {"name": "r²SCAN+rVV10", "program": "dft", "known_error": "Its classing of a given order agreed with a second analysis for all 137 antiferromagnets in our tests, so it is as sure as the calculated order and structure."}, "notes": ["The values leave out spin–orbit coupling.", "The remaining notes are on the crystal's structure and ground state.", "Without a U, the gap in r²SCAN+rVV10 of a compound with moments on an open d shell can be several times too narrow.", "r²SCAN+rVV10 can choose the wrong magnetic order, or give one to a crystal that really has none."], "values": {"is_altermagnet": false, "largest_spin_moment_within_a_sphere_μB": 0.51}, "structure": {"cell": {"a": 12.371, "b": 6.84, "c": 3.285, "beta": 97.75}, "sites": [["Pd", "4e", 0.25, 0.25, 0], ["Au", "2c", 0, 0, 0.5], ["F", "4i", 0.2397, 0, 0.3027], ["F", "8j", 0.0939, 0.2313, 0.7862]], "relaxed_in": "r²SCAN+rVV10", "starting_structure": "a calculated one from the Alexandria database"}, "ground_state": {"method": "r²SCAN+rVV10", "program": "dft", "energy_above_hull_meV_per_atom": 150, "magnetic_order": "antiferromagnetic"}, "notes_on_the_results": {"notes": ["In the calculated order, spins are opposed in all of the Au–Au pairs at 3.29 Å. The real crystal's pattern can be another.", "It isn't an altermagnet, since a translation takes one spin's atoms to the other's, which makes the two spins' bands the same at every k-point. None of the orders that were searched is one."]}}